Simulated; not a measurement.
{"formula": "Li3SrMnN3", "space_group": "R-3", "property": "surface energy and band edges", "of": {"face": "(0 0 0 1)", "termination": "Sr, with Mn at 1.18 Å beneath it as cut"}, "method": {"name": "r²SCAN on a slab, with HSE06 for the band edges that are marked so", "program": "dft"}, "notes": ["The cut parts a slightly buckled plane of atoms, and a face that ends in the whole plane can have very different values.", "The cut breaks 20.4 Sr–N (2.76 Å) and 3.4 Mn–Mn (2.52 Å) bonds per nm², for the two new faces together.", "The slab is bare and stoichiometric. A learned potential (PET-OMat) chose its cut and starting positions, from which r²SCAN relaxed it, with its middle held.", "The remaining notes are on the crystal's structure and ground state.", "r²SCAN can choose the wrong magnetic order, or give one to a crystal that really has none."], "caution": "Some of these results are doubtful; see the notes after them.", "structure": {"cell": {"a": 5.822, "c": 18.981}, "sites": [["Li", "18f", 0.0256, 0.3933, 0.3691], ["Sr", "6c", 0, 0, 0.1625], ["Mn", "6c", 0, 0, 0.4335], ["N", "18f", 0.0052, 0.2945, 0.5903]], "relaxed_in": "r²SCAN", "starting_structure": "a measured one from the Crystallography Open Database", "slab": {"atoms": 48, "thickness_A": 19.0, "surface_cell": {"a": 5.82, "b": 5.82, "gamma": 120.0}}}, "values": {"surface_energy_J_per_m2": null, "ionisation_energy_eV": null, "electron_affinity_eV": null}, "ground_state": {"method": "r²SCAN", "program": "dft", "energy_above_hull_meV_per_atom": 0, "magnetic_order": "antiferromagnetic"}, "notes_on_the_results": {"notes": ["Those differ slightly, which adds to the error of any difference between the runs, and can by itself fail a check.", "The slab, or the cell that it's set against, may not have kept the crystal's state of spins and orbitals, since the slab has under a quarter of that cell's gap. So its figures are unreliable, and none is given as a value.", "The remaining notes are on the crystal's structure and ground state.", "Without a U, the gap in r²SCAN of a compound with moments on an open d shell can be several times too narrow."], "on_the_method": {"known_error": "None applies, since it gives no value."}}, "run_times": {"this_property": ["The learned potential PET-OMat, first guess at the structure, which DFT may not use (16 atoms): 10 s on 4 vCPUs (AMD EPYC).", "The learned potential PET-OMat, screening and relaxations of candidate slabs, 4 runs: from 89 s (at most 96 atoms, 1 face) to 6.2 min (at most 96 atoms, 12 faces) on 16 vCPUs (Intel Xeon), summing to 13 min.", "r²SCAN relaxation in a fixed cell, 8 runs (spin-polarised, cell with vacuum): from 21 s (32 atoms, 9 k-points, 5 steps) to 2.8 min (80 atoms, 12 k-points, 5 steps) on 16 vCPUs (AMD EPYC), summing to 9.1 min.", "r²SCAN single point, 12 runs (spin-polarised): from 12 s (32 atoms, 16 k-points, cell with vacuum) to 2.8 min (80 atoms, 20 k-points, cell with vacuum) on 16 vCPUs (AMD EPYC), summing to 13 min.", "r²SCAN single point (32 atoms, 9 k-points, spin-polarised, cell with vacuum): 31 s on 4 vCPUs (AMD EPYC).", "r²SCAN single point, 3 runs (16 atoms, spin-polarised): from 17 s (4×4×4 k-mesh) to 2.0 min (200 k-points) on 4 vCPUs (Intel Xeon), summing to 3.2 min.", "r²SCAN single point with band energies, 3 runs (spin-polarised, cell with vacuum): from 45 s (48 atoms, 16 k-points, bands at 14 k-points) to 4.2 min (80 atoms, 20 k-points, bands at 22 k-points) on 16 vCPUs (AMD EPYC), summing to 8.2 min.", "r²SCAN single point with band energies (16 atoms, 50 k-points, bands at 1 k-point, spin-polarised): 11 s on 4 vCPUs (AMD EPYC).", "HSE06 single point with band energies (16 atoms, 50 k-points, bands at 2 k-points, spin-polarised): 41 s on 16 vCPUs (AMD EPYC).", "HSE06 single point, 4 runs (spin-polarised, cell with vacuum): from 67 s (32 atoms, 9 k-points) to 7.0 min (32 atoms, 16 k-points) on 16 vCPUs (AMD EPYC), summing to 13 min.", "r²SCAN relaxation in a fixed cell (32 atoms, 9 k-points, spin-polarised, cell with vacuum, 5 steps): 2.1 min on 16 vCPUs (AMD EPYC).", "Together these used 16 vCPU-hours.", "These runs were for 4 cuts of its faces together."]}}